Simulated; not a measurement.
{"formula": "Sc4In2O9", "space_group": "P-3c1", "property": "phonon spectrum", "method": {"name": "harmonic phonons by finite displacements in r²SCAN", "program": "The DFT code for the forces and phonopy 4.13 for the interpolation, with our own scripts for the force constants and sums", "known_error": "In our tests of r²SCAN on insulators without moments, the highest optical frequency at Γ, without any longitudinal shift, was typically 1.3% from the measured one (91 crystals) and the entropy at 298 K 1.2% (62), with nine in ten within about 6 and 4%, but one soft polar mode was 30% too low."}, "notes": ["The force constants are from frozen waves at 4 distinct wavevectors, on a superlattice that is at least 10 Å across.", "The LO–TO splitting is from Born charges and ε∞ found by perturbation theory with r²SCAN.", "The optical frequencies at Γ are without the shift of the longitudinal modes.", "The sums over the modes are given whether or not the crystal survives to each temperature, and leave out anharmonicity and thermal expansion.", "An instability between the calculated wavevectors could be missed, as could a weak one to a uniform strain.", "The Debye temperature is that of a Debye spectrum with the same mean frequency, and can lie far from the usual one, which rests on the sound waves.", "The dispersion's lines are in the reciprocal axes of the conventional cell, and run from Γ up to the wave that doubles the primitive cell. A point with * is interpolated, which is least sure for the lowest branches, and can make a real mode imaginary. At ζ = 0 the longitudinal modes have their shift for that direction.", "The remaining notes are on the crystal's structure and ground state.", "The gap in r²SCAN is typically 20 to 30% too narrow, by our tests."], "values": {"has_imaginary_modes": false, "highest_frequency_cm-1": 692, "optical_frequencies_at_gamma_cm-1": [88, 88, 89, 89, 117, 145, 145, 145, 165, 170, 173, 190, 190, 193, 215, 217, 217, 233, 233, 250, 250, 257, 260, 260, 272, 272, 280, 280, 283, 299, 300, 300, 301, 301, 313, 313, 318, 323, 323, 328, 328, 333, 333, 350, 350, 357, 368, 376, 383, 383, 389, 389, 391, 395, 395, 406, 406, 412, 412, 423, 423, 424, 424, 468, 476, 476, 477, 478, 478, 516, 521, 523, 523, 537, 537, 545, 545, 548, 554, 554, 573, 581, 637, 645, 656, 663, 676], "highest_longitudinal_frequency_at_gamma_cm-1": 692, "frequencies_at_zone_boundary_cm-1": {"A": [46, 46, 46, 46, 78, 78, 126, 126, 126, 126, 152, 152, 172, 172, 203, 203, 203, 203, 208, 208, 244, 244, 244, 244, 264, 264, 264, 264, 275, 275, 290, 290, 290, 290, 307, 307, 307, 307, 326, 326, 326, 326, 340, 340, 341, 341, 341, 341, 371, 371, 389, 389, 389, 389, 389, 389, 396, 396, 410, 410, 410, 410, 423, 423, 423, 423, 477, 477, 477, 477, 492, 492, 529, 529, 529, 529, 539, 539, 551, 551, 551, 551, 577, 577, 640, 640, 659, 659, 678, 678], "M": [101, 102, 118, 119, 120, 122, 128, 128, 129, 139, 141, 149, 161, 163, 171, 176, 181, 189, 193, 213, 222, 226, 239, 246, 250, 266, 268, 270, 271, 275, 277, 278, 283, 285, 288, 300, 302, 304, 309, 311, 318, 319, 330, 333, 336, 348, 350, 358, 368, 368, 371, 373, 375, 377, 394, 402, 402, 412, 413, 415, 423, 431, 431, 442, 445, 450, 461, 461, 461, 463, 468, 478, 487, 500, 502, 510, 510, 523, 575, 584, 597, 604, 606, 609, 621, 631, 642, 651, 651, 668], "L": [103, 103, 118, 118, 120, 120, 128, 128, 132, 132, 147, 147, 162, 162, 170, 170, 190, 190, 201, 201, 223, 223, 243, 243, 257, 257, 268, 268, 274, 274, 281, 281, 286, 286, 291, 291, 307, 307, 309, 309, 318, 318, 324, 324, 344, 344, 359, 359, 366, 366, 370, 370, 380, 380, 398, 398, 407, 407, 412, 412, 426, 426, 436, 436, 450, 450, 462, 462, 464, 464, 467, 467, 498, 498, 503, 503, 518, 518, 579, 579, 601, 601, 606, 606, 625, 625, 648, 648, 659, 659]}, "dispersion_cm-1": {"(ζ, 0, 0)": {"ζ = 0": [0, 0, 0, 88, 88, 89, 89, 117, 145, 145, 145, 165, 170, 173, 190, 190, 193, 215, 217, 217, 233, 233, 250, 252, 257, 260, 260, 272, 276, 280, 280, 283, 299, 300, 301, 301, 302, 313, 313, 318, 323, 328, 328, 333, 333, 350, 350, 353, 357, 368, 376, 383, 385, 389, 389, 391, 395, 395, 406, 409, 412, 423, 423, 424, 424, 468, 470, 476, 477, 478, 478, 516, 521, 523, 523, 536, 537, 545, 545, 548, 554, 554, 573, 581, 637, 645, 656, 663, 676, 692], "ζ = 1/4*": [66, 69, 93, 98, 110, 113, 128, 132, 134, 135, 145, 160, 168, 176, 185, 186, 190, 202, 204, 207, 222, 225, 226, 238, 256, 263, 267, 268, 276, 277, 282, 282, 286, 295, 297, 301, 303, 306, 311, 314, 318, 319, 333, 335, 337, 348, 353, 355, 361, 362, 366, 367, 379, 382, 396, 399, 404, 406, 417, 419, 424, 424, 438, 438, 447, 448, 458, 460, 470, 475, 486, 486, 500, 503, 512, 514, 520, 531, 559, 570, 571, 579, 593, 606, 630, 639, 649, 659, 663, 682], "ζ = 1/2": [101, 102, 118, 119, 120, 122, 128, 128, 129, 139, 141, 149, 161, 163, 171, 176, 181, 189, 193, 213, 222, 226, 239, 246, 250, 266, 268, 270, 271, 275, 277, 278, 283, 285, 288, 300, 302, 304, 309, 311, 318, 319, 330, 333, 336, 348, 350, 358, 368, 368, 371, 373, 375, 377, 394, 402, 402, 412, 413, 415, 423, 431, 431, 442, 445, 450, 461, 461, 461, 463, 468, 478, 487, 500, 502, 510, 510, 523, 575, 584, 597, 604, 606, 609, 621, 631, 642, 651, 651, 668]}, "(ζ, ζ, 0)": {"ζ = 0": [0, 0, 0, 88, 88, 89, 89, 117, 145, 145, 145, 165, 170, 173, 190, 190, 193, 215, 217, 217, 233, 233, 250, 252, 257, 260, 260, 272, 276, 280, 280, 283, 299, 300, 301, 301, 302, 313, 313, 318, 323, 328, 328, 333, 333, 350, 350, 353, 357, 368, 376, 383, 385, 389, 389, 391, 395, 395, 406, 409, 412, 423, 423, 424, 424, 468, 470, 476, 477, 478, 478, 516, 521, 523, 523, 536, 537, 545, 545, 548, 554, 554, 573, 581, 637, 645, 656, 663, 676, 692], "ζ = 1/3*": [102, 107, 112, 112, 118, 118, 129, 129, 136, 136, 155, 159, 164, 164, 168, 170, 170, 175, 184, 186, 221, 221, 246, 246, 261, 261, 265, 269, 269, 275, 280, 280, 287, 294, 304, 304, 305, 305, 315, 317, 317, 324, 329, 329, 342, 342, 346, 355, 373, 373, 377, 377, 386, 392, 393, 393, 404, 404, 407, 413, 414, 422, 432, 432, 442, 442, 459, 459, 463, 466, 466, 469, 493, 493, 498, 507, 507, 507, 593, 600, 603, 603, 609, 609, 628, 642, 642, 645, 646, 646], "ζ = 1/2": [101, 102, 118, 119, 120, 122, 128, 128, 129, 139, 141, 149, 161, 163, 171, 176, 181, 189, 193, 213, 222, 226, 239, 246, 250, 266, 268, 270, 271, 275, 277, 278, 283, 285, 288, 300, 302, 304, 309, 311, 318, 319, 330, 333, 336, 348, 350, 358, 368, 368, 371, 373, 375, 377, 394, 402, 402, 412, 413, 415, 423, 431, 431, 442, 445, 450, 461, 461, 461, 463, 468, 478, 487, 500, 502, 510, 510, 523, 575, 584, 597, 604, 606, 609, 621, 631, 642, 651, 651, 668]}, "(0, 0, ζ)": {"ζ = 0": [0, 0, 0, 88, 88, 89, 89, 117, 145, 145, 146, 165, 170, 173, 190, 190, 193, 215, 217, 217, 233, 233, 250, 250, 257, 260, 260, 272, 272, 280, 280, 299, 300, 300, 301, 301, 313, 313, 317, 323, 323, 328, 328, 333, 333, 350, 350, 357, 368, 376, 383, 383, 383, 389, 391, 395, 395, 403, 406, 406, 412, 412, 423, 423, 424, 424, 476, 476, 477, 478, 478, 516, 521, 523, 523, 537, 537, 545, 545, 548, 554, 554, 572, 581, 637, 645, 653, 663, 676, 679], "ζ = 1/4*": [23, 23, 41, 68, 68, 106, 108, 108, 139, 139, 147, 159, 171, 173, 194, 194, 199, 212, 212, 213, 237, 237, 248, 248, 261, 261, 263, 268, 268, 284, 284, 290, 296, 296, 303, 303, 311, 311, 324, 324, 326, 328, 328, 335, 335, 347, 347, 352, 366, 378, 382, 385, 385, 390, 392, 393, 393, 401, 408, 408, 411, 411, 423, 423, 424, 424, 476, 476, 477, 477, 482, 505, 525, 525, 530, 534, 534, 545, 547, 547, 553, 553, 574, 580, 638, 643, 655, 662, 676, 679], "ζ = 1/2": [46, 46, 46, 46, 78, 78, 126, 126, 126, 126, 152, 152, 172, 172, 203, 203, 203, 203, 208, 208, 244, 244, 244, 244, 264, 264, 264, 264, 275, 275, 290, 290, 290, 290, 307, 307, 307, 307, 326, 326, 326, 326, 340, 340, 341, 341, 341, 341, 371, 371, 389, 389, 389, 389, 389, 389, 396, 396, 410, 410, 410, 410, 423, 423, 423, 423, 477, 477, 477, 477, 492, 492, 529, 529, 529, 529, 539, 539, 551, 551, 551, 551, 577, 577, 640, 640, 659, 659, 678, 678]}}, "density_of_states": {"bin_width_cm-1": 40, "percent_of_modes": [0, 1, 5, 7, 7, 5, 8, 12, 8, 9, 8, 8, 6, 2, 4, 4, 4, 0]}, "mean_frequency_cm-1": 352, "mean_frequency_by_element_cm-1": {"Sc": 284, "In": 172, "O": 422}, "debye_temperature_of_the_mean_frequency_K": 675, "widest_gap_cm-1": 0, "zero_point_energy_meV_per_atom": 65.4, "vibrational_free_energy_meV_per_atom": {"50 K": 65, "100 K": 64, "200 K": 57, "298 K": 42, "600 K": -40, "1000 K": -204}, "vibrational_entropy_J_per_K_mol_atoms": {"50 K": 0.7, "100 K": 3.4, "200 K": 11.0, "298 K": 17.9, "600 K": 33.0, "1000 K": 45.2}, "isochoric_heat_capacity_J_per_K_mol_atoms": {"50 K": 1.9, "100 K": 6.8, "200 K": 15.1, "298 K": 19.3, "600 K": 23.3, "1000 K": 24.3}, "isochoric_specific_heat_at_298_K_J_per_g_K": 0.524, "mean_on_site_force_constant_N_per_m": {"Sc": 251, "In": 260, "O": 185}, "rms_displacement_along_one_axis_at_298_K_Å": {"Sc": 0.064, "In": 0.063, "O": 0.073}, "rms_displacement_along_one_axis_at_0_K_Å": {"Sc": 0.04, "In": 0.032, "O": 0.054}, "rms_displacement_by_axis_at_298_K_Å": {"Sc": {"c": 0.065, "perpendicular to c": 0.064}, "In": {"c": 0.066, "perpendicular to c": 0.062}, "O": {"c": 0.077, "perpendicular to c": 0.072}}}, "structure": {"cell": {"a": 5.382, "c": 14.412}, "sites": [["Sc", "4d", "1/3", "2/3", 0.022], ["Sc", "4d", "1/3", "2/3", 0.3116], ["In", "4c", 0, 0, 0.1426], ["O", "6f", 0.3069, 0, 0.25], ["O", "12g", 0.0339, 0.3764, 0.9177]], "relaxed_in": "r²SCAN", "starting_structure": "a calculated one from the Alexandria database"}, "ground_state": {"method": "r²SCAN", "program": "dft", "energy_above_hull_meV_per_atom": 45, "magnetic_order": "none"}, "notes_on_the_results": {"notes": ["The zone's boundary is listed only where a wave doubles the cell. The softest mode there has 43% of its kinetic energy on In, 32% on Sc and 25% on O, and moves the atoms mostly perpendicular to c.", "The spectrum has no gap wider than 6 cm⁻¹."]}, "run_times": {"this_property": ["r²SCAN single point (30 atoms, 72 k-points): 29 s on 4 vCPUs (AMD EPYC).", "r²SCAN single point, 70 runs: from 19 s (30 atoms, 72 k-points) to 81 s (60 atoms, 36 k-points) on 16 vCPUs, summing to 53 min.", "r²SCAN DFPT permittivity and Born charges with their ground state (30 atoms, 36 k-points, further k-points of its own for the field's response): 4 s on one H100 GPU.", "phonopy, phonon spectrum and thermal properties from given force constants (30 atoms): 9 s on 4 vCPUs (AMD EPYC).", "phonopy, phonon density of states from given force constants (30 atoms): 5 s on 4 vCPUs (AMD EPYC).", "phonopy, phonon dispersion from given force constants (30 atoms): 3 s on 4 vCPUs (AMD EPYC).", "Together these used 14 vCPU-hours and 4 s of an H100."]}}